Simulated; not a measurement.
{"formula": "Ba2GeBiAs", "space_group": "P2_1/m", "property": "band gap", "method": {"name": "HSE06, without phonons or spin–orbit coupling, but for the values that name the coupling", "program": "dft", "known_error": "In our tests HSE06 closed several narrow gaps, of up to 0.3 eV, and an optical one of 0.75 eV. A zero can also be false where the real crystal has a lower symmetry."}, "structure": {"cell": {"a": 7.725, "b": 4.728, "c": 10.344, "beta": 106.24}, "sites": [["Ba", "2e", 0.2339, 0.25, 0.407], ["Ba", "2e", 0.243, 0.25, 0.9806], ["Ge", "2e", 0.5277, 0.25, 0.8003], ["Bi", "2e", 0.6731, 0.25, 0.3103], ["As", "2e", 0.8395, 0.25, 0.8075]], "relaxed_in": "r²SCAN+rVV10", "starting_structure": "a calculated one from the Alexandria database"}, "values": {"band_gap_eV": 0.0, "band_gap_with_spin_orbit_eV": 0.0}, "ground_state": {"method": "r²SCAN+rVV10", "program": "dft", "energy_above_hull_meV_per_atom": 62, "band_gap_eV": 0.0, "band_gap_with_spin_orbit_eV": 0.0, "magnetic_order": "none"}, "notes_on_the_results": {"notes": ["The valence and conduction bands overlap, by at least 0.28 eV.", "When HSE06 is made self-consistent with spin–orbit coupling, any gap is still under 0.05 eV.", "The remaining notes are on the crystal's structure and ground state.", "Spin–orbit coupling takes the ground state's density of states at the Fermi level from 0.13 to 0.15 per eV per atom."]}, "run_times": {"this_property": ["HSE06 single point with band energies (10 atoms, 50 k-points, bands at 4 k-points): 34 s on 16 vCPUs (AMD EPYC).", "HSE06+SOC single point with band energies (10 atoms, 50 k-points, bands at 2 k-points): 2.9 min on 32 vCPUs (AMD EPYC).", "Together these used 1.7 vCPU-hours."]}}